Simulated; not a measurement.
{"formula": "CaBi2O4", "space_group": "C2/m", "property": "point defect", "of": {"defect": "Mn on Ca's site"}, "method": {"name": "HSE06 supercell at one k-point, with the atoms held where r²SCAN left them after a search in PBEsol, and corrected for its size", "program": "VASP 6.6.1, with our DFT code for the band gap and the permittivities, and pydefect 0.10.1 for the correction", "known_error": "Twelve levels of V to Ni in five semiconductors, none an oxide or halide, lay 0.2 eV too near the valence band on average and up to 0.75."}, "notes": ["Charges from +5 to −1 were calculated, in a supercell of 56 atoms whose images lie 9.7 Å apart. There, at one mean-value k-point, away from Γ, VASP relaxed 42 defect structures with PBEsol, and then, with r²SCAN, the best at each charge that the defect held. A relaxation stops, often at its first step in the second functional, once it is predicted to gain under 4 meV more in the first or 8 meV in the second, and that gain is counted. One that runs out of steps may have up to 50 meV left. The size correction (after Kumagai and Oba) uses a static permittivity of 7 to 43 by axis.", "Only the nearest neighbours are listed, so longer bonds may be left out.", "In such a compound of Bi, HSE06's gap may be too wide as well as too narrow, and the levels' depths err with it."], "caution": "Some of these results are doubtful; see the notes after them.", "structure": {"cell": {"a": 11.241, "b": 3.519, "c": 6.653, "beta": 112.82}, "sites": [["Ca", "2a", 0, 0, 0], ["Bi", "4i", 0.2131, 0, 0.7294], ["O", "4i", 0.1831, 0, 0.3236], ["O", "4i", 0.368, 0, 0.0434]], "relaxed_in": "r²SCAN", "starting_structure": "a calculated one from the Alexandria database"}, "values": {"host_band_gap_eV": 2.91, "stable_charges": null, "transition_levels": [{"charges": "+3/+2", "above_valence_band_eV": null, "below_conduction_band_eV": null}, {"charges": "+2/+1", "above_valence_band_eV": 1.27, "below_conduction_band_eV": 1.65}, {"charges": "+1/0", "above_valence_band_eV": 1.6, "below_conduction_band_eV": 1.32}]}, "ground_state": {"method": "r²SCAN", "program": "our DFT code", "energy_above_hull_meV_per_atom": 27, "magnetic_order": "none"}, "notes_on_the_results": {"notes": ["VASP then ran HSE06 on eight of the defect's structures and on the perfect cell, with the atoms held. Those are the states that were stable in r²SCAN or might become so, with any other spin that lay lowest in PBEsol but that neither of the two could hold, and the hybrid hasn't tested any other charge. The valence-band top is the perfect cell's highest level, moved by r²SCAN's step from its k-point to the true top, and the gap of 2.9 eV is HSE06's by our DFT code. These values leave out spin–orbit coupling, which narrows the ground state's gap by 0.07 eV.", "A carrier is widely spread in the hybrid. In so small a cell its exchange with itself and the size correction then make its level too deep, so that isn't settled.", "As the Fermi level rises through the gap, the defect's charge seems to go from +3 to +2, then +1, then 0. (+3/+2) isn't settled, and came out 0.01 eV above the valence-band top and 2.90 eV below the conduction-band bottom. (+2/+1) lies 1.27 eV above the valence-band top and 1.65 eV below the conduction-band bottom. (+1/0) lies 1.60 eV above the valence-band top and 1.32 eV below the conduction-band bottom. No negative state was found to be stable in the gap.", "Counting from the valence-band top, the study from r²SCAN's energies, in the same gap, has (+4/+2) at 0.31 eV; (+2/+1) at 1.83 eV; (+1/0) at 1.94 eV. Not all of that study's levels are settled.", "At a charge of +3, with two unpaired electrons and 73% of the atoms' spin on one Mn, it has 6 O at 1.83 to 1.99 Å, where Ca had 6 O at 2.33 to 2.39 Å. At a charge of +2, with three unpaired electrons and 90% of the atoms' spin on one Mn, it has 6 O at 1.88 to 2.00 Å, where Ca had 6 O at 2.33 to 2.39 Å. At a charge of +1, with four unpaired electrons and 94% of the atoms' spin on one Mn, it has 6 O at 1.97 to 2.23 Å, where Ca had 6 O at 2.33 to 2.39 Å. At a charge of 0, with five unpaired electrons and 96% of the atoms' spin on one Mn, it has 6 O at 2.11 to 2.37 Å, where Ca had 6 O at 2.33 to 2.39 Å.", "In HSE06 some of the charge is in a band at a charge of −1, so that state is left out.", "At a charge of +5 the run of a structure that isn't among the stable ones in r²SCAN didn't finish soundly, and is left out.", "At a charge of +4, HSE06 leaves a force of 1.5 eV/Å, net of any in the perfect cell, on an atom of a localised state that misses being stable by 0.14 eV, so that state might gain up to some tenths of an eV by relaxing. At a charge of +3 a carrier has a wide orbital, which in so small a cell gains up to 0.13 eV too much by exchange with itself, so it may be bound that much less.", "Where Mn has a partly filled d or f shell, its levels are less sure, since its structures and spins come from semilocal functionals, and a hybrid too can misplace such a shell. At a charge of +5 a state with two unpaired electrons lay lowest in PBEsol, but had some of its charge in a band. So the one that was kept, with no unpaired electrons, may be an excited state, and that charge more stable than it seems. That near the valence-band top, and at so high a charge, (+3/+2) may not lie in the gap at all, given the error of the correction for the cell's size.", "The remaining notes are on the crystal's structure and ground state.", "The crystal lies 27 meV per atom above another structure of this formula, one from the Materials Project in space group C2/c.", "Without spin–orbit coupling, a wide gap in r²SCAN of an oxide of Bi is typically within about 10% of the measured edge of absorption."]}, "run_times": {"this_property": ["Our DFT code, r²SCAN single point (7 atoms, 80 k-points): 6 s on 4 vCPUs (AMD EPYC).", "Our DFT code, HSE06 single point with band energies (7 atoms, 80 k-points, bands at 2 k-points): 36 s on 16 vCPUs (AMD EPYC).", "Our DFT code, r²SCAN single point with band energies (7 atoms, 225 k-points, bands at 4 k-points): 9 s on 4 vCPUs (AMD EPYC).", "Our DFT code, r²SCAN DFPT Γ-point phonons, permittivity and Born charges with their ground state (7 atoms, 120 k-points, further k-points of its own for the field's response): 20 s on 16 vCPUs (AMD EPYC).", "pydefect, finite-size charge corrections, 51 runs: 2 to 4 s each on 4 vCPUs, summing to 2.1 min.", "Its runs, timed or not, include those on the perfect crystal, and the semilocal search for the defect's structures."]}}